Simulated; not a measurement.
{"material": "amorphous SiO₂/largely crystalline HfO₂ with an oxide layer of 50% Mg and 50% Tm, at 3.6×10¹⁴ cations/cm²", "family": "thinner and thicker dipole layers between amorphous silica and largely crystalline hafnia", "design": {"dopant": "Mg", "codopant": "Tm", "share": 50, "cations": 4}, "added_cations_1e14_per_cm2": {"Mg": 1.81, "Tm": 1.81}, "method": "Learned potentials made this structure. NEP89 quenched the two films, and PET-MAD relaxed them, and then, with every mass set to 25 u, melted the middle of the stack at 5000 K, held it at 3200 K for 4.5 ps, cooled it to 1400 K in 9 ps and then to 100 K, and relaxed it. r²SCAN in our DFT code at 500 eV (PAW, Γ point, dipole correction) then relaxed it for up to 12 steps, towards 0.12 eV/Å. Atoms tagged 0 stayed where the potentials put them, and those tagged 2 moved as one body. The undoped stacks' and crystalline oxides' values were calculated beforehand in our DFT code, with the same PAW files. A threshold shift is the vacuum step of a blank, which is the same stack with a layer of HfO₂, less this stack's. The learned potential is poor for open 4f shells, so it melted Lu in place of Tm, and only the DFT relaxation tells the two apart. There Tm is trivalent, with its 4f electrons held in the core, so their levels are left out of the gap. The blank's layer has as many cations as this one. What HSE06 adds to the blank is taken from a blank with eight. No cell was tested for whether bonds still join the silica to the hafnia.", "check_against_measurements": "At this dose the method failed its check. With La, Al and Y, mean shifts from the blank were 0.165 V off, where predicting no shift gives 0.166, though the three came out in the measured order. From the stack with no layer, which wasn't the check's zero, they were 0.05 V off. The measured values were interpolated or scaled from other doses, and the other elements and quantities are unchecked at this one. Measured with Mg alone, in other stacks: −0.2 V (Ritzenthaler et al., ICICDT 2015) and −0.5 V (Sato et al., VLSI Symposium 2008), both at unknown doses. No measured shift was compared for Tm.", "limits": "There is no silicon channel, gate metal or fixed charge, and the layer was put at the interface by hand. The potentials have no explicit long-range electrostatics. PET-MAD's energies favour large dipoles more than r²SCAN's do, so it probably exaggerates differences between layers. The slab's free faces can set its gap. The melt's height is fixed by an assumed volume for each oxide, which the added thickness mostly repeats.", "note": "This is one small glass. Its step scatters from glass to glass by 0.6 to 1.2 V, depending on the layer, so only the mean of many is a prediction. A state's shares are as our DFT code divides it among the atoms, and another division would give other shares.", "caution": "Some of these results are doubtful; see the notes after them.", "zero_of_the_shifts": "The blank only adds HfO₂ to HfO₂, which should shift nothing, yet its vacuum step lies 0.21 ± 0.05 V from that of the stack with no layer, for an unknown cause. So the zero of these shifts is unsure by about that much, and those from the blank were mostly more negative than the measured ones.", "threshold_shift_of_all_cells_V": {"mean": -0.26, "standard_error": 0.084, "cells": 127, "mean_from_the_stack_with_no_layer": -0.047}, "r2SCAN": {"vacuum_step_hafnia_less_silica_eV": -0.587, "slab_gap_eV": 4.292, "highest_filled_state_shares": {"O": 0.95, "Si": 0.0, "Hf": 0.05, "Tm": 0.0, "Mg": 0.0}, "lowest_empty_state_shares": {"O": 0.5, "Si": 0.02, "Hf": 0.43, "Tm": 0.01, "Mg": 0.03}, "threshold_shift_V": -0.642, "largest_force_left_eV_per_angstrom": 0.283, "dopants": {"Mg": {"effective_coordination_number": 3.83, "oxygen_bond_angstrom": 2.024, "share_of_its_oxygens_on_Si": 0.62, "share_of_its_oxygens_on_Hf": 0.62}, "Tm": {"effective_coordination_number": 5.06, "oxygen_bond_angstrom": 2.195, "share_of_its_oxygens_on_Si": 0.36, "share_of_its_oxygens_on_Hf": 0.82}}, "Si_O_Si_bridges": 40, "oxygens_on_one_Si": 16, "O_O_bonds": 0}, "structure_from_the_learned_potentials": {"cell_angstrom": [10.5, 10.5, 28.0], "elements": "O Si Si O O O Si O O O O Si O Si Si O Si Si O O O Si Si O O O O O O O O O Si O O O Si Si O O O Si O O O O Si O Si O Si O O O O Si O O Si Si O O Si Si O O Si O Si O O O Hf O O Hf O O Hf O O O Hf Hf Hf O O Hf O O Hf O O Hf O O O Hf O O O O O O Hf Hf O O O O O O O O O O O Hf Hf O O O O O O Hf Hf O O Hf O O Hf Hf Hf O O O O Hf O Hf Hf Hf O Tm Tm Mg Mg O O O O", "tags": "110111100111101011111011101101111001010000000011000001100111110010010000122122112221122122111222111111122111211212221221112122122211222221111221111111111", "positions_angstrom": [[1.738, 3.053, 9.977], [1.376, 7.899, 9.625], [0.545, 3.571, 9.053], [7.83, 3.745, 18.475], [10.113, 4.363, 10.185], [6.158, 1.592, 10.264], [5.496, 4.362, 13.524], [4.433, 6.752, 5.466], [5.133, 9.379, 5.962], [4.572, 4.002, 14.799], [4.847, 5.489, 9.688], [9.794, 5.83, 10.778], [9.623, 0.992, 13.456], [8.955, 9.348, 7.102], [4.659, 9.206, 12.027], [5.259, 4.156, 5.522], [8.683, 10.161, 14.049], [8.786, 0.904, 11.991], [1.346, 7.433, 14.217], [3.655, 1.309, 9.758], [9.39, 5.984, 12.352], [8.358, 6.497, 8.356], [3.501, 0.682, 14.237], [7.018, 4.775, 13.805], [4.899, 5.779, 12.884], [4.256, 7.725, 7.903], [8.578, 6.543, 9.957], [0.544, 6.716, 10.339], [6.817, 6.023, 8.28], [2.993, 2.147, 13.881], [8.156, 9.958, 12.464], [9.602, 0.794, 10.643], [5.067, 0.587, 9.644], [9.848, 2.943, 8.078], [9.446, 10.3, 8.316], [3.323, 8.302, 11.985], [4.066, 5.213, 5.9], [2.138, 1.508, 10.257], [5.896, 3.523, 7.932], [5.955, 1.586, 6.007], [10.474, 4.151, 5.789], [6.244, 3.152, 6.386], [1.408, 8.662, 8.139], [2.59, 8.597, 5.899], [10.284, 9.016, 6.177], [8.441, 7.936, 7.676], [6.582, 2.805, 11.232], [1.219, 0.814, 9.08], [6.064, 0.06, 6.62], [7.864, 3.404, 6.2], [1.165, 8.214, 6.606], [2.559, 4.74, 5.452], [1.379, 4.453, 7.955], [5.481, 3.197, 12.351], [1.765, 1.07, 11.714], [1.242, 4.994, 6.404], [0.971, 6.608, 6.435], [2.727, 6.97, 9.631], [7.628, 2.26, 17.822], [10.47, 10.44, 9.566], [5.047, 9.752, 10.572], [6.922, 4.093, 10.275], [9.262, 3.897, 6.864], [3.867, 6.323, 8.693], [2.055, 10.4, 14.331], [5.434, 0.229, 8.12], [4.122, 8.143, 6.305], [0.603, 9.149, 10.361], [6.134, 4.733, 8.993], [9.126, 5.378, 7.506], [7.634, 10.082, 6.463], [3.843, 5.244, 7.499], [1.812, 10.037, 18.475], [5.676, 7.601, 20.731], [5.675, 10.324, 20.538], [0.377, 2.163, 16.779], [9.176, 7.6, 20.73], [7.428, 5.114, 22.492], [2.579, 3.857, 14.999], [7.604, 1.047, 18.886], [9.178, 10.324, 20.538], [0.425, 2.674, 22.542], [9.176, 3.822, 22.119], [9.379, 5.241, 18.367], [5.779, 9.147, 14.882], [3.925, 5.115, 22.493], [9.174, 2.35, 20.73], [3.203, 6.856, 13.33], [3.925, 7.923, 22.545], [7.426, 2.673, 22.548], [9.308, 10.228, 18.404], [0.502, 1.176, 18.86], [7.353, 10.433, 14.894], [9.177, 9.071, 22.121], [0.427, 7.923, 22.544], [0.427, 10.365, 22.495], [7.457, 6.247, 18.846], [2.231, 4.849, 18.423], [5.748, 5.837, 16.918], [5.644, 8.547, 16.763], [6.139, 2.596, 17.247], [2.356, 8.7, 17.006], [8.29, 8.857, 17.56], [0.425, 5.115, 22.493], [2.177, 3.821, 22.119], [7.375, 7.248, 16.895], [3.792, 6.218, 18.851], [4.501, 10.4, 13.195], [7.426, 10.364, 22.495], [3.66, 0.696, 18.711], [8.864, 1.801, 16.889], [9.178, 5.074, 20.535], [0.494, 0.056, 16.738], [2.177, 10.323, 20.538], [5.677, 5.075, 20.536], [5.677, 2.35, 20.732], [4.044, 7.834, 14.794], [5.677, 3.821, 22.12], [7.426, 6.486, 21.019], [0.352, 3.822, 17.906], [7.908, 2.245, 11.971], [0.604, 6.138, 18.893], [2.177, 2.349, 20.73], [4.383, 0.537, 15.613], [3.926, 2.674, 22.545], [3.926, 1.234, 21.021], [4.246, 1.844, 17.305], [7.427, 7.922, 22.546], [2.175, 5.074, 20.536], [2.176, 9.07, 22.12], [2.467, 2.469, 16.677], [0.272, 9.0, 18.95], [0.425, 6.485, 21.018], [5.677, 9.071, 22.121], [0.425, 1.235, 21.02], [2.176, 7.601, 20.728], [3.926, 10.365, 22.496], [0.637, 2.95, 14.944], [9.726, 9.14, 14.682], [1.119, 9.03, 15.376], [2.56, 5.354, 16.489], [7.425, 1.235, 21.021], [3.926, 6.486, 21.018], [5.837, 4.661, 18.451], [5.855, 8.398, 12.757], [3.963, 7.184, 16.897], [7.181, 6.646, 12.99], [0.244, 5.907, 13.761], [1.055, 1.577, 13.412], [2.041, 5.104, 13.522], [9.0, 6.063, 16.633], [4.039, 3.631, 18.42], [7.181, 7.621, 14.846]]}, "structure_after_r2SCAN": {"cell_angstrom": [10.5, 10.5, 28.0], "elements": "O Si Si O O O Si O O O O Si O Si Si O Si Si O O O Si Si O O O O O O O O O Si O O O Si Si O O O Si O O O O Si O Si O Si O O O O Si O O Si Si O O Si Si O O Si O Si O O O Hf O O Hf O O Hf O O O Hf Hf Hf O O Hf O O Hf O O Hf O O O Hf O O O O O O Hf Hf O O O O O O O O O O O Hf Hf O O O O O O Hf Hf O O Hf O O Hf Hf Hf O O O O Hf O Hf Hf Hf O Tm Tm Mg Mg O O O O", "tags": "110111100111101011111011101101111001010000000011000001100111110010010000122122112221122122111222111111122111211212221221112122122211222221111221111111111", "positions_angstrom": [[1.7, 2.929, 9.931], [1.386, 7.883, 9.566], [0.545, 3.571, 9.053], [8.475, 3.716, 18.212], [10.164, 4.332, 10.214], [6.378, 1.504, 10.252], [5.894, 4.175, 13.562], [4.433, 6.752, 5.466], [5.133, 9.379, 5.962], [5.082, 3.662, 14.869], [4.85, 5.491, 9.69], [9.872, 5.835, 10.685], [9.976, 1.068, 13.291], [8.955, 9.348, 7.102], [4.921, 9.069, 11.867], [5.259, 4.156, 5.522], [9.12, 10.177, 13.848], [9.118, 1.0, 11.849], [1.714, 7.321, 14.177], [3.848, 1.501, 9.696], [9.734, 6.056, 12.28], [8.358, 6.497, 8.356], [3.944, 0.622, 14.046], [7.418, 4.65, 13.658], [5.163, 5.561, 12.994], [4.256, 7.725, 7.903], [8.497, 6.451, 10.014], [0.385, 6.682, 9.8], [6.817, 6.023, 8.28], [3.427, 2.073, 13.635], [8.534, 10.024, 12.273], [9.92, 0.958, 10.486], [5.18, 0.632, 9.634], [9.848, 2.943, 8.078], [9.446, 10.3, 8.316], [3.598, 8.154, 11.903], [4.066, 5.213, 5.9], [2.297, 1.439, 10.12], [5.896, 3.523, 7.932], [5.955, 1.586, 6.007], [10.474, 4.151, 5.789], [6.244, 3.152, 6.386], [1.408, 8.662, 8.139], [2.59, 8.597, 5.899], [10.284, 9.016, 6.177], [8.441, 7.936, 7.676], [6.803, 2.751, 11.175], [1.461, 0.645, 8.937], [6.064, 0.06, 6.62], [7.864, 3.404, 6.2], [1.165, 8.214, 6.606], [2.559, 4.74, 5.452], [1.379, 4.453, 7.955], [5.763, 3.039, 12.367], [2.058, 0.882, 11.563], [1.242, 4.994, 6.404], [0.971, 6.608, 6.435], [2.729, 6.953, 9.669], [8.257, 2.229, 17.561], [10.624, 10.408, 9.463], [5.082, 9.731, 10.428], [6.96, 4.088, 10.242], [9.262, 3.897, 6.864], [3.867, 6.323, 8.693], [2.505, 10.343, 14.178], [5.434, 0.229, 8.12], [4.122, 8.143, 6.305], [0.644, 9.108, 10.365], [6.134, 4.733, 8.993], [9.126, 5.378, 7.506], [7.634, 10.082, 6.463], [3.843, 5.244, 7.499], [2.472, 10.024, 18.222], [6.346, 7.538, 20.452], [6.345, 10.262, 20.259], [0.915, 2.102, 16.612], [9.846, 7.538, 20.451], [8.098, 5.052, 22.214], [3.028, 3.764, 14.798], [8.3, 0.995, 18.602], [9.848, 10.261, 20.26], [1.095, 2.611, 22.264], [9.846, 3.759, 21.841], [10.012, 5.241, 18.068], [6.26, 9.075, 14.602], [4.595, 5.053, 22.214], [9.844, 2.288, 20.451], [3.506, 6.74, 13.267], [4.595, 7.861, 22.266], [8.095, 2.61, 22.269], [9.95, 10.087, 18.155], [1.139, 1.13, 18.606], [7.784, 10.377, 14.709], [9.847, 9.008, 21.842], [1.096, 7.86, 22.265], [1.097, 10.303, 22.216], [8.12, 6.214, 18.514], [2.857, 4.746, 18.158], [6.365, 5.784, 16.631], [6.253, 8.476, 16.48], [6.752, 2.56, 17.043], [2.947, 8.69, 16.754], [8.964, 8.714, 17.268], [1.095, 5.053, 22.214], [2.847, 3.758, 21.84], [7.977, 7.171, 16.543], [4.439, 6.146, 18.593], [4.91, 10.262, 13.035], [8.096, 10.301, 22.216], [4.306, 0.698, 18.407], [9.426, 1.838, 16.535], [9.848, 5.012, 20.256], [0.977, -0.022, 16.553], [2.847, 10.261, 20.259], [6.347, 5.012, 20.258], [6.347, 2.287, 20.453], [4.488, 7.798, 14.59], [6.347, 3.759, 21.841], [8.095, 6.423, 20.74], [0.931, 3.786, 17.689], [8.213, 2.317, 11.822], [1.243, 6.096, 18.606], [2.847, 2.287, 20.451], [4.859, 0.502, 15.39], [4.596, 2.611, 22.267], [4.596, 1.172, 20.742], [4.845, 1.877, 16.997], [8.097, 7.86, 22.268], [2.845, 5.012, 20.258], [2.846, 9.008, 21.842], [2.989, 2.488, 16.531], [0.954, 8.95, 18.728], [1.095, 6.422, 20.74], [6.347, 9.009, 21.842], [1.095, 1.172, 20.741], [2.846, 7.539, 20.449], [4.596, 10.302, 22.217], [1.146, 2.844, 14.767], [10.214, 9.187, 14.429], [1.573, 8.983, 15.219], [3.154, 5.33, 16.238], [8.095, 1.173, 20.742], [4.596, 6.423, 20.74], [6.472, 4.612, 18.174], [6.202, 8.264, 12.436], [4.544, 7.142, 16.682], [7.477, 6.494, 12.702], [0.458, 5.836, 13.905], [1.458, 1.492, 13.249], [2.311, 5.016, 13.429], [9.664, 5.982, 16.219], [4.67, 3.605, 18.175], [7.666, 7.558, 14.503]]}, "notes_on_the_results": {"known_limit": "Where our DFT code holds a lanthanide's 4f shell in the core, it uses pslibrary's PAW files with an added f projector. That projector was set by agreement with VASP, so a repeat in VASP isn't wholly independent. "}, "run_times": ["melt and quench of 2 cells with the learned potential PET-MAD, 64 runs (153 atoms): 1,889 to 3,567 s each on 4 vCPUs (AMD EPYC, Intel Xeon).", "r²SCAN relaxation in our DFT code, 128 runs (153 atoms): 100 to 646 s each on 16 vCPUs (AMD EPYC, Intel Xeon).", "HSE06 single point in our DFT code, 4 runs (153 atoms): 414 to 759 s each on 16 vCPUs (AMD EPYC)."]}